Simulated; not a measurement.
{"formula": "EuPt2Si2", "space_group": "I4/mmm", "property": "Mössbauer parameters", "of": {"nucleus": "151Eu"}, "method": {"name": "r²SCAN", "program": "dft", "known_error": "In our tests its isomer shifts missed 26 measured ones by 1.3 mm/s on average, of a range of 14."}, "notes": ["The parameters are for atoms at rest. Velocities are for the γ ray of 21.54 keV. The coupling is eQVzz, for the ground level's tabulated quadrupole moment Q of +903 mb (Stone, IAEA, INDC(NDS)-0833, 2021).", "The isomer shift is against EuF₃, from the density at the nucleus by a straight line that is fitted to the measured shifts of 26 sites. It spreads the shifts of Eu(II) about half as widely again as they are measured. For Eu(III) it has held only in oxides and a fluoride. Beside Cl and Br, r²SCAN left that ion partly divalent, and its shift 4 mm/s too low. We haven't compared this nucleus's calculated couplings with measured ones.", "Spin–orbit coupling is left out, which can move the gradients at and beside Eu and Pt. In our tests it moved some heavy elements' by next to nothing, and Bi's in Bi₂Se₃ by over half.", "The gradients are those of the magnetic state, whose order, uneven filling of the orbitals or slight distortion can give a site a gradient or an asymmetry that the structure's symmetry forbids.", "In a metal, Eu that is really trivalent or of intermediate valence can come out too nearly divalent, with a shift that is several mm/s too low.", "The remaining notes are on the crystal's structure and ground state.", "A real form can lie above another if it is made at high pressure or temperature. DFT can also misrank two forms, as r²SCAN puts rutile above anatase, and hcp Co above bcc.", "r²SCAN puts Eu's filled 4f levels too high, which narrows the gap of a compound of divalent Eu or closes it, and its volume can be 5% too small. It also binds trivalent Eu too weakly, by about 0.6 eV for each Eu atom beyond its usual error, in our test against measurement.", "r²SCAN can choose the wrong magnetic order in a metal."], "caution": "The crystal's structure or ground state is in some doubt; see the notes after the results.", "values": {"sites": {"Eu": {"isomer_shift_mm_per_s": -7.6, "quadrupole_coupling_mm_per_s": -5.06, "Vzz_1e21_V_per_m2": -4.03, "asymmetry": 0, "Vzz_axis": "along c"}}}, "structure": {"cell": {"a": 4.228, "c": 9.959}, "sites": [["Eu", "2a", 0, 0, 0], ["Pt", "4d", 0, 0.5, 0.25], ["Si", "4e", 0, 0, 0.3768]], "relaxed_in": "r²SCAN", "starting_structure": "a calculated one from the Materials Project"}, "ground_state": {"method": "r²SCAN", "program": "dft", "energy_above_hull_meV_per_atom": 73, "magnetic_order": "antiferromagnetic"}, "notes_on_the_results": {"notes": ["No hyperfine field is given, since in our tests at Eu and Gd its contact part was 3 to 8 times the whole measured field.", "The remaining notes are on the crystal's structure and ground state.", "The crystal lies 73 meV per atom above another structure of this formula, one built by analogy with a form of LaPt₂Si₂, in space group P4/nmm."]}, "run_times": {"this_property": ["r²SCAN single point with electric field gradients, 2 runs (10 atoms, spin-polarised): 31 s (1,024 k-points) and 67 s (2,250 k-points) on 16 vCPUs (AMD EPYC)."]}}